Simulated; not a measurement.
{"formula": "Cs2Mo2O5(HAsO4)2·H2O", "space_group": "P-1", "property": "electric field gradients and quadrupole couplings", "method": {"name": "r²SCAN", "program": "dft", "known_error": "In our tests on 74 crystals, 83 quadrupole couplings of various elements lay typically 10% from the measured ones, and within 25% four times in five, though small ones can be far off."}, "notes": ["The gradients are for atoms at rest. Vzz is the tensor's principal value of largest size. A coupling is the size of eQVzz/h, for the isotope's tabulated quadrupole moment Q (Stone, IAEA, INDC(NDS)-0833, 2021). A site's number counts its element's sites in the structure's order.", "Our tests had no ²H. Where water or a CH₃, NH₃ or NH₄ group turns, a measured coupling is an average, and can be far smaller.", "The remaining notes are on the crystal's structure and ground state.", "In a wide-gap oxide of Ti, V, Nb, Ta, Mo or W, the gap in r²SCAN is typically 0 to 15% below the measured edge of absorption, by our tests."], "caution": "Some of these results are doubtful; see the notes after them.", "structure": {"cell": {"a": 7.821, "b": 9.971, "c": 11.045, "alpha": 64.28, "beta": 70.17, "gamma": 73.46}, "sites": [["Cs", "2i", 0.1759, 0.1947, 0.3319], ["Cs", "2i", 0.3005, 0.8202, 0.051], ["Mo", "2i", 0.3687, 0.1891, 0.6919], ["Mo", "2i", 0.3747, 0.7402, 0.6336], ["H", "2i", 0.0117, 0.6274, 0.3889], ["H", "2i", 0.0161, 0.1949, 0.0682], ["H", "2i", 0.0329, 0.9577, 0.8165], ["H", "2i", 0.1787, 0.498, 0.0318], ["As", "2i", 0.1933, 0.4226, 0.8653], ["As", "2i", 0.2968, 0.5421, 0.4433], ["O", "2i", 0.0176, 0.6188, 0.0778], ["O", "2i", 0.0673, 0.0999, 0.1318], ["O", "2i", 0.1145, 0.6717, 0.3822], ["O", "2i", 0.1727, 0.1108, 0.7763], ["O", "2i", 0.1937, 0.5982, 0.74], ["O", "2i", 0.2031, 0.4113, 0.595], ["O", "2i", 0.2066, 0.883, 0.5715], ["O", "2i", 0.2697, 0.4212, 0.9951], ["O", "2i", 0.3565, 0.2898, 0.8176], ["O", "2i", 0.4033, 0.773, 0.7641], ["O", "2i", 0.4088, 0.6539, 0.4585], ["O", "2i", 0.4218, 0.1794, 0.5156], ["O", "2i", 0.4201, 0.4664, 0.3243], ["O", "2i", 0.4628, 0.9481, 0.24]], "relaxed_in": "r²SCAN", "starting_structure": "a calculated one from the Materials Project"}, "values": {"sites": {"Cs1": {"Vzz_1e21_V_per_m2": -4.68, "asymmetry": 0.31, "isotope": "133Cs", "quadrupole_coupling_size_MHz": 0.389, "highest_NQR_line_MHz": 0.082}, "Cs2": {"Vzz_1e21_V_per_m2": -3.12, "asymmetry": 0.73, "isotope": "133Cs", "quadrupole_coupling_size_MHz": 0.259, "highest_NQR_line_MHz": 0.052}, "Mo1": {"Vzz_1e21_V_per_m2": 8.56, "asymmetry": 0.54, "isotope": "95Mo", "quadrupole_coupling_size_MHz": 4.56, "highest_NQR_line_MHz": 1.3}, "Mo2": {"Vzz_1e21_V_per_m2": -7.19, "asymmetry": 1.0, "isotope": "95Mo", "quadrupole_coupling_size_MHz": 3.82, "highest_NQR_line_MHz": 1.01}, "H1": {"Vzz_1e21_V_per_m2": 3.16, "asymmetry": 0.11, "isotope": "2H", "quadrupole_coupling_size_MHz": 0.218, "highest_NQR_line_MHz": 0.17}, "H2": {"Vzz_1e21_V_per_m2": 3.72, "asymmetry": 0.15, "isotope": "2H", "quadrupole_coupling_size_MHz": 0.257, "highest_NQR_line_MHz": 0.202}, "H3": {"Vzz_1e21_V_per_m2": 4.04, "asymmetry": 0.12, "isotope": "2H", "quadrupole_coupling_size_MHz": 0.279, "highest_NQR_line_MHz": 0.218}, "H4": {"Vzz_1e21_V_per_m2": 2.43, "asymmetry": 0.16, "isotope": "2H", "quadrupole_coupling_size_MHz": 0.168, "highest_NQR_line_MHz": 0.132}, "As1": {"Vzz_1e21_V_per_m2": -6.96, "asymmetry": 0.48, "Vzz_axis": "towards a neighbouring O", "isotope": "75As", "quadrupole_coupling_size_MHz": 52.3, "highest_NQR_line_MHz": 27.1}, "As2": {"Vzz_1e21_V_per_m2": 6.88, "asymmetry": 0.29, "Vzz_axis": "at 84° to its shortest bond (to O)", "isotope": "75As", "quadrupole_coupling_size_MHz": 51.7, "highest_NQR_line_MHz": 26.2}, "O1": {"Vzz_1e21_V_per_m2": 13.8, "asymmetry": 0.15, "isotope": "17O", "quadrupole_coupling_size_MHz": 8.57, "highest_NQR_line_MHz": 2.56}, "O2": {"Vzz_1e21_V_per_m2": -14.6, "asymmetry": 0.82, "isotope": "17O", "quadrupole_coupling_size_MHz": 9.01, "highest_NQR_line_MHz": 2.46}, "O3": {"Vzz_1e21_V_per_m2": 13.0, "asymmetry": 0.93, "isotope": "17O", "quadrupole_coupling_size_MHz": 8.03, "highest_NQR_line_MHz": 2.15}, "O4": {"Vzz_1e21_V_per_m2": 3.88, "asymmetry": 0.34, "isotope": "17O", "quadrupole_coupling_size_MHz": 2.4, "highest_NQR_line_MHz": 0.706}, "O5": {"Vzz_1e21_V_per_m2": 12.9, "asymmetry": 0.25, "isotope": "17O", "quadrupole_coupling_size_MHz": 7.96, "highest_NQR_line_MHz": 2.36}, "O6": {"Vzz_1e21_V_per_m2": 13.1, "asymmetry": 0.4, "isotope": "17O", "quadrupole_coupling_size_MHz": 8.08, "highest_NQR_line_MHz": 2.36}, "O7": {"Vzz_1e21_V_per_m2": 4.76, "asymmetry": 0.33, "isotope": "17O", "quadrupole_coupling_size_MHz": 2.95, "highest_NQR_line_MHz": 0.866}, "O8": {"Vzz_1e21_V_per_m2": -12.7, "asymmetry": 0.92, "isotope": "17O", "quadrupole_coupling_size_MHz": 7.83, "highest_NQR_line_MHz": 2.1}, "O9": {"Vzz_1e21_V_per_m2": 12.9, "asymmetry": 0.31, "isotope": "17O", "quadrupole_coupling_size_MHz": 7.98, "highest_NQR_line_MHz": 2.35}, "O10": {"Vzz_1e21_V_per_m2": 4.56, "asymmetry": 0.29, "isotope": "17O", "quadrupole_coupling_size_MHz": 2.82, "highest_NQR_line_MHz": 0.833}, "O11": {"Vzz_1e21_V_per_m2": 14.0, "asymmetry": 0.36, "isotope": "17O", "quadrupole_coupling_size_MHz": 8.65, "highest_NQR_line_MHz": 2.53}, "O12": {"Vzz_1e21_V_per_m2": -4.53, "asymmetry": 0.69, "isotope": "17O", "quadrupole_coupling_size_MHz": 2.8, "highest_NQR_line_MHz": 0.781}, "O13": {"Vzz_1e21_V_per_m2": 13.4, "asymmetry": 0.27, "isotope": "17O", "quadrupole_coupling_size_MHz": 8.32, "highest_NQR_line_MHz": 2.46}, "O14": {"Vzz_1e21_V_per_m2": 4.15, "asymmetry": 0.32, "isotope": "17O", "quadrupole_coupling_size_MHz": 2.57, "highest_NQR_line_MHz": 0.755}}}, "ground_state": {"method": "r²SCAN", "program": "dft", "energy_above_hull_meV_per_atom": 0, "magnetic_order": "none"}, "notes_on_the_results": {"notes": ["By Löwdin's projections, As1's p orbital along the axis of Vzz holds 0.65 electrons, and the two across it 0.65 each on average; As2's p orbital along the axis of Vzz holds 0.66 electrons, and the two across it 0.66 each on average. These counts move charge from anions to cations, so they compare only between sites with like neighbours, and to about 0.03 electron. In our tests an imbalance of under 0.2 electron followed the gradient poorly.", "Where the asymmetry is near 1, Vzz's sign and axis say little."]}, "run_times": {"this_property": ["r²SCAN single point with electric field gradients (48 atoms, 60 k-points): 36 s on 16 vCPUs (AMD EPYC).", "r²SCAN single point (48 atoms, 60 k-points): 52 s on 16 vCPUs (AMD EPYC).", "Together these used 23 vCPU-minutes."]}}